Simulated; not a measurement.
{"formula": "Cs2NaLi2I5", "space_group": "C2/m", "property": "Bader charges", "method": {"name": "r²SCAN+rVV10, with Bader's analysis of the density", "program": "our DFT code", "known_error": "In our tests on over 100 crystals, our DFT code's and VASP's mean charges of an element differed by 0.01 e in the median, and by about 0.3 e at most, in perchlorates, where our DFT code's match a calculation with all the electrons."}, "notes": ["A Bader charge is not an oxidation state: in a salt it's usually smaller, and in an alloy it also counts how the atoms share the space.", "Our own script averages the atoms' charges, and gives any maximum of the density on a bond between two like atoms of a non-metal or metalloid to those atoms.", "The values leave out spin–orbit coupling.", "The remaining notes are on the crystal's structure and ground state.", "The gap of a halide in r²SCAN+rVV10 is typically 25 to 35% too narrow, by our tests.", "With spin–orbit coupling a gap in r²SCAN+rVV10 is usually too narrow, so it needn't be nearer the real one than the gap without."], "structure": {"cell": {"a": 16.602, "b": 4.737, "c": 11.039, "beta": 116.12}, "sites": [["Cs", "4i", 0.185, 0, 0.7231], ["Na", "2a", 0, 0, 0], ["Li", "4i", 0.4487, 0, 0.7031], ["I", "2d", 0, 0.5, 0.5], ["I", "4i", 0.1438, 0, 0.3174], ["I", "4i", 0.3929, 0, 0.0653]], "relaxed_in": "r²SCAN+rVV10", "starting_structure": "a calculated one, made by putting other elements into a structure from the Materials Project or the Crystallography Open Database and relaxing it with the learned potential PET-OMat"}, "values": {"mean_charges_e": {"Cs": 0.82, "Na": 0.87, "Li": 0.89, "I": -0.86}, "mean_basin_volumes_Å3": {"Cs": 40.0, "Na": 10.4, "Li": 4.1, "I": 58.0}}, "ground_state": {"method": "r²SCAN+rVV10", "program": "our DFT code", "energy_above_hull_meV_per_atom": 0, "magnetic_order": "none"}, "run_times": {"this_property": ["Our DFT code, r²SCAN+rVV10 single point with Bader charges (10 atoms, 108 k-points): 14 s on 16 vCPUs (Intel Xeon)."]}}